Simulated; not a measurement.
{"formula": "NdNiAl4", "space_group": "Cmcm", "property": "surface energy and work function", "of": {"face": "(1 0 0)", "termination": "NdNiAl4, with NdNiAl4 at 2.05 Å beneath it as cut"}, "method": {"name": "r²SCAN on a slab", "program": "our DFT code", "known_error": "In our r²SCAN tests, work functions were 0.2 eV too low on average and up to 0.7 (37 faces of 16 crystals), and five elements' mean surface energies within 21% of measurement; compounds' are untested."}, "notes": ["The slab has no spin, so any moment that Ni would take up at the face is left out.", "The surface stress is rough: in our test on one face of a metal, it went from 0.8 to 1.9 N/m with the mesh and the thickness.", "The cut breaks 19.3 Al–Al (2.84 to 3.00 Å), 15.4 Nd–Al (3.12 to 3.19 Å), 7.7 Ni–Al (2.48 Å) and 3.9 Nd–Ni (3.25 Å) bonds per nm², for the two new faces together.", "The slab is bare and stoichiometric. A learned potential (PET-OMat) chose its cut and starting positions, from which r²SCAN relaxed it. A reconstruction may have been missed, and no other thickness was tried.", "The remaining notes are on the crystal's structure and ground state.", "Nd is calculated as trivalent, with its 4f electrons held in the core, so their moment and levels are left out. Its PAW file is pslibrary's, regenerated with an added f projector that was set by agreement with VASP."], "caution": "The crystal's structure or ground state is in some doubt; see the notes after the results.", "structure": {"cell": {"a": 4.101, "b": 15.723, "c": 6.607}, "sites": [["Nd", "4c", 0, 0.3859, 0.25], ["Ni", "4c", 0, 0.7255, 0.25], ["Al", "4a", 0, 0, 0], ["Al", "4c", 0, 0.5799, 0.25], ["Al", "8f", 0, 0.192, 0.0539]], "relaxed_in": "r²SCAN", "starting_structure": "a calculated one from the Materials Project", "slab": {"atoms": 60, "thickness_A": 10.3, "surface_cell": {"a": 6.61, "b": 15.72, "gamma": 90.0}}}, "values": {"surface_energy_J_per_m2": 1.46, "work_function_eV": 4.1, "tensile_surface_stress_averaged_over_directions_N_per_m": 2.0, "outer_atoms_move_out_from_slab_middle_A": {"Al": {"least": -0.12, "greatest": 0.04}, "Ni": -0.1, "Nd": 0.12}}, "ground_state": {"method": "r²SCAN", "program": "our DFT code", "energy_above_hull_meV_per_atom": 5, "magnetic_order_without_4f_moments": "none"}, "notes_on_the_results": {"notes": ["The remaining notes are on the crystal's structure and ground state.", "Learned potentials relaxed some other structures of this formula and put them higher, and DFT didn't calculate them, so one may still be lower."]}, "run_times": {"this_property": ["The learned potential PET-OMat, first guess at the structure, which DFT may not use (12 atoms): 14 s on 4 vCPUs (AMD EPYC).", "The learned potential PET-OMat, screening and relaxations of candidate slabs, 3 runs (at most 112 atoms): from 40 s (1 face) to 2.8 min (14 faces) on 16 vCPUs (Intel Xeon), summing to 4.2 min.", "Our DFT code, r²SCAN relaxation in a fixed cell, 4 runs (cell with vacuum): from 26 s (24 atoms, 54 k-points, 4 steps) to 99 s (60 atoms, 20 k-points, 6 steps) on 16 vCPUs (Intel Xeon), summing to 3.6 min.", "Our DFT code, r²SCAN single point, 8 runs: from 29 s (12 atoms, 1,134 k-points) to 2.1 min (60 atoms, 42 k-points, cell with vacuum) on 16 vCPUs (Intel Xeon), summing to 8.0 min.", "Together these used 4.2 vCPU-hours.", "These runs were for 4 cuts of its faces together."]}}